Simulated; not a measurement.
{"formula": "KPaGeO5", "space_group": "C2/c", "property": "effective masses", "method": {"name": "r²SCAN without spin–orbit coupling or phonons, as the bare bands' conductivity masses, averaged over each edge's carriers at 300 K", "program": "The DFT code and BoltzTraP2 26.3.1"}, "notes": ["A carrier's mass is the harmonic mean over directions.", "The distance to the next band is the least at one k-point, among the states within 0.1 eV of the edge.", "A density-of-states mass gives the effective density of states at 300 K, and can lie under the conductivity mass where a band isn't parabolic.", "Values are capped at 50 mₑ. A heavier mass is only rough, and the interpolation's noise can make it far too light.", "In reality an actinide's 5f bands are much changed by spin–orbit coupling and by correlation, which are left out, so the figures for any edge that is made of them are only a rough guide.", "Coordinates of k are in the reciprocal axes of the conventional cell.", "The remaining notes are on the crystal's structure and ground state.", "Few compounds of Pa have been made, so a missing competing phase is likelier than usual.", "Where empty 5f levels set the gap, that in r²SCAN can be far narrower than a hybrid functional's, and we haven't tested it against measurement.", "With spin–orbit coupling a gap in r²SCAN is usually too narrow, so it needn't be nearer the real one than the gap without."], "caution": "Some of these results are doubtful; see the notes after them.", "structure": {"cell": {"a": 7.373, "b": 9.701, "c": 8.026, "beta": 114.9}, "sites": [["K", "4e", 0, 0.3343, 0.25], ["Pa", "4a", 0, 0, 0], ["Ge", "4e", 0, 0.6852, 0.25], ["O", "4e", 0, 0.0675, 0.25], ["O", "8f", 0.088, 0.2088, 0.621], ["O", "8f", 0.1903, 0.425, 0.8963]], "relaxed_in": "r²SCAN", "starting_structure": "a calculated one from the Alexandria database"}, "values": {"electron_mass_mₑ": "over 50", "electron_masses_by_direction_mₑ": {"along c": 40, "normal to the bc plane": "over 50", "along b": "over 50"}, "electron_density_of_states_mass_mₑ": 34, "effective_density_of_conduction_states_at_300_K_per_cm3": 4.9e+21, "conduction_bottom_at": "zone-boundary point k = (0.5, 0.5, 0)", "distance_to_the_next_conduction_band_eV": 0.0, "hole_mass_mₑ": 2.9, "hole_masses_by_direction_mₑ": {"at 3° from c": 1.1, "at 3° from the normal to the bc plane": 12, "along b": 22}, "hole_density_of_states_mass_mₑ": 7.7, "effective_density_of_valence_states_at_300_K_per_cm3": 5.4e+20, "valence_top_at": "near k = (0.43, 0.02, 0.02)", "distance_to_the_next_valence_band_eV": 0.24}, "ground_state": {"method": "r²SCAN", "program": "dft", "energy_above_hull_meV_per_atom": 14, "magnetic_order": "none"}, "notes_on_the_results": {"notes": ["The conduction band comes within 0.02 eV of its bottom at a point near k = (0.43, 0.02, 0.02) too.", "Electrons, whose edge lies at the zone-boundary point k = (0.5, 0.5, 0): 40.5 mₑ along c, 430 normal to the bc plane and 1200 along b, with a harmonic mean of 110. Their band comes within 0.02 eV of that edge at a point near k = (0.43, 0.02, 0.02), where the gap counts as direct. Their density-of-states mass, with all bands and valleys, is 33.8 mₑ. At the edge's own wavevector, the next band lies 0.07 eV higher. Among the states within 0.1 eV of the edge, that vertical distance falls to zero.", "HSE06 puts a band edge in another valley, so the masses may differ from these."], "on_the_method": {"known_error": "We have no test on bands as narrow as its electrons', whose masses depend strongly on the functional, and whose real carriers often hop as small polarons."}}, "run_times": {"this_property": ["r²SCAN single point with band energies, 5 runs (16 atoms, 36 k-points): from 6 s (bands at 72 k-points) to 43 s (bands at 320 k-points) on 16 vCPUs, summing to 1.7 min.", "r²SCAN single point with band energies (16 atoms, 36 k-points, bands at 1 k-point): 12 s on 4 vCPUs (Intel Xeon).", "BoltzTraP2, band interpolation and Boltzmann transport (16 atoms, 10 bands, 598 irreducible k-points): 11 s on 4 vCPUs (AMD EPYC).", "Together these used 29 vCPU-minutes."]}}